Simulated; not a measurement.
{"formula": "Pt2CdZn", "space_group": "P4/mmm", "property": "Seebeck coefficient against doping and temperature", "of": {"carriers": "holes"}, "method": {"name": "Boltzmann equation at a constant relaxation time, on HSE06's bands with spin–orbit coupling, as our own script fitted them to its levels and r²SCAN's", "program": "The DFT code and BoltzTraP2 26.3.1", "known_error": "In our tests on five undoped semimetals at 300 K, it had the wrong sign in two, and missed the measured coefficients by 8 to 79 μV/K, while it gave another, Fe₂VAl, a false gap of about 1 eV. In later tests with the DFT code on ScAs and WSi₂, whose bands overlap by over 1 eV, it had the right signs, and missed their small coefficients by up to 7 μV/K. Our only test on a doped crystal whose bands overlap by over 0.1 eV in r²SCAN was Cu₃SbSe₄, which is really a semiconductor, and there it missed measured coefficients by up to 370 μV/K."}, "notes": ["Each mass is that of one parabolic band with as many holes and the same conductivity or Seebeck coefficient. Those are of the holes alone, and count the undoped crystal's own among them. The Seebeck mass is null where no such band was found.", "The values without an axis are for grains of all orientations side by side.", "While one sign of carrier conducts, the coefficient depends on how the relaxation time changes with energy, and not on its length. The second set of values has scattering in proportion to the density of states, which in doped crystals missed measurements by more, nearly always falling short, and sometimes had the wrong sign. Among undoped semimetals it had the measured sign in CoSi, NbP, NbAs, TaAs and ScAs, but on r²SCAN's bands not in Fe₂VAl.", "Doping only moves the Fermi level in the static crystal's bands, which is crude at 10²¹ per cm³. Phonon drag and polarons are left out, and whether the crystal can be so doped or so heated isn't calculated."], "caution": "Some of these results are doubtful; see the notes after them.", "values": {"seebeck_coefficient_microvolt_per_K": null}, "structure": {"cell": {"a": 2.924, "c": 7.272}, "sites": [["Pt", "2g", 0, 0, 0.2755], ["Cd", "1c", 0.5, 0.5, 0], ["Zn", "1d", 0.5, 0.5, 0.5]], "relaxed_in": "r²SCAN", "starting_structure": "a measured one from the Crystallography Open Database"}, "ground_state": {"method": "r²SCAN", "program": "dft", "energy_above_hull_meV_per_atom": 0, "magnetic_order": "none"}, "notes_on_the_results": {"notes": ["The interpolation misses further points by about 24 meV and puts a band edge 107 meV beyond every calculated level, which is more than our check allows. So the figures are only a guide, and aren't counted as this crystal's values.", "The bands are r²SCAN's, corrected by a fit to HSE06's own levels at 74 k-points. Near the edges the fit misses a point that is left out of it by about 14 meV, on average.", "The bands have an overlap of 4.08 eV, against an overlap of 3.38 eV in r²SCAN with spin–orbit coupling. A narrow gap or an overlap can change much with the method, and these results with it.", "Within 0.3 eV of their top, the valence bands have maxima at A (one valley). Valleys with a barrier of under 15 meV between them count as one.", "BoltzTraP2 interpolated the bands from 851 k-points that symmetry leaves distinct, and misses further points in and around the overlap by about 24 meV.", "If the real crystal has a gap, even HSE06 may leave it too narrow or closed, since the structure was relaxed without one, which can move the bonds that set it.", "The undoped crystal's own electrons and holes change the coefficient by 10 μV/K or more up to 10²¹ per cm³ at 300 K, up to 10²¹ at 600 K and up to 10²¹ at 900 K, and the second set's often at heavier doping and lower temperature too. Those values hang on the overlap, and on giving electrons and holes the same relaxation time.", "The undoped values hang on the overlap, and the coefficient above all on the assumption that electrons and holes have the same relaxation time. At 600 K the two sets disagree even in its sign, so the bands alone don't settle it.", "The highest power factor is sought among the dopings of 10¹⁷ to 10²¹ per cm³ that give the coefficient the carriers' own sign, and leave the Fermi level within 0.5 eV of the overlap. At 900 K it is still rising at one of those limits. At 300, 600 and 900 K its coefficient is under 100 μV/K in size, so the carriers' own conduction of heat would leave a poor thermoelectric."]}, "run_times": {"this_property": ["r²SCAN+SOC single point with band energies, 7 runs (4 atoms, 784 k-points): from 9 s (bands at 72 k-points) to 15 s (bands at 134 k-points) on 16 vCPUs (AMD EPYC), summing to 81 s.", "r²SCAN+SOC single point with band energies, 4 runs (4 atoms, 784 k-points): from 13 s (bands at 25 k-points) to 16 s (bands at 20 k-points) on 4 vCPUs, summing to 58 s.", "Gaussian-process model of a hybrid's correction to the bands, 5 runs: 1 to 2 s each on 4 vCPUs (AMD EPYC), summing to 9 s.", "HSE06+SOC single point with band energies, 4 runs (4 atoms, 147 k-points, light settings): from 23 s (bands at 12 k-points) to 27 s (bands at 18 k-points) on 16 vCPUs (AMD EPYC), summing to 1.7 min.", "BoltzTraP2, band interpolation and Boltzmann transport (4 atoms, 10 bands, 851 irreducible k-points): 49 s on 4 vCPUs (AMD EPYC).", "BoltzTraP2, band interpolation and search for valleys (4 atoms, 10 bands, 851 irreducible k-points): 40 s on 4 vCPUs (AMD EPYC).", "Together these used 59 vCPU-minutes."]}}